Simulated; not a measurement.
{"film": "amorphous In–Ga oxide (In:Ga = 3:1)", "defect": "one H in an oxygen vacancy", "method": "Plane-wave PAW DFT in VASP 6.6.1, with the potentials In_d, Ga_d_GW, Zn, O and H, at 450 eV, in a periodic amorphous cell of about 72 metal atoms, made self-consistent at the one k-point (¼, ¼, ¼). Each run begins with a rough one in PBEsol, which in a charged cell gives a BRMIX warning, as it starts from neutral atoms. Every run is a single point at a structure that r²SCAN relaxed in our DFT code, in a cell that a learned potential had quenched. A defect's structure is a minimum from a search about one site. It needn't be the lowest there, nor its charge the stable one. The cell has one defect for about 100 O, and a uniform background cancels any charge. Its O are matched to the perfect film's by the least movement, which also names any vacant site, and a distance from the defect is from the nearest of that site and its H. r²SCAN and LAK are meta-GGAs, and HSE06 is a screened hybrid. A quadrupole coupling, as NMR sees it, is C_Q = eQV_zz/h, where V_zz is the largest principal value in size of the electric field gradient at the nucleus, with the atoms at rest and no spin. η is that tensor's asymmetry, from 0 to 1, and near 1 the sign of C_Q means little. Q is 2.85783 for ²H, −25.58 for ¹⁷O, 772 for ¹¹⁵In, 107 for ⁷¹Ga and 122 for ⁶⁷Zn, in mb (Pyykkö, Mol. Phys. 116, 1328, 2018), the last good to 8%. The cores are frozen, so their polarisation is left out. The atoms described are any H, any hydroxyl's O, the nearest metal to any H on metal and, where electrons are trapped, the nearby metal or pair of metals whose spheres gain most s electrons in r²SCAN. Beside an H, those must also match the metals that hold the electrons in our DFT code. If that leaves no O or no metal, the most changed one is added, which is that within 4 Å whose 1s level the defect moves most, up or down. In, Ga and Zn count as bonded to O within 2.65, 2.35 and 2.5 Å, and to H within 2.45, 2.2 and 2.25, and H to O within 1.3.", "film's_making": "The film is modelled by 8 cubic, periodic and stoichiometric cells of 180 atoms, with no surface and no hydrogen of their own. A learned potential cooled each from a melt, at 10 K/ps from 1,900 to 700 K, at no pressure. r²SCAN relaxed the cells to zero pressure, though a cube keeps a shear stress of about 1 GPa, and aged them: it put a vacancy (neutral, and +2) or a proton at each O, or a hydride beside each metal atom, relaxed, undid that and relaxed again, and kept any form that was over 0.04 eV lower with no O–O or metal–metal bond. A wider search can still find lower ones. A sputtered or ALD film isn't made so, and its structure may differ.", "known_errors": "Against PySCF's r²SCAN with all electrons in 11 small molecules, the gradients at In, Ga and Zn were on average 10 to 12% too small with the usual potentials, and 2 to 4% with semicore ones, which free the next s and p shells. With either they were about 4% too small at O, and 3% too large at H. In four cells of amorphous InGaZnO₄, semicore potentials raised In's by 10%, Ga's by 9% and Zn's by 4%. No value here is corrected for that. In five defects' cells with the usual potentials, a cutoff of 600 eV or four k-points moved an element's in r²SCAN by under 1% on average. No larger cell was tried, and no second code has repeated a film.", "lab_check": "Against seven measured couplings of Zn, Ga and O in crystalline oxides and hydroxides, r²SCAN's median miss was 20%, which misses our bar of 15%, LAK's 20% and HSE06's 18%. r²SCAN's were 20 to 26% too small at three Ga, 43% at the one Zn, and up to 17% too large at three O. With semicore potentials, which we tried afterwards, its median miss was 18%. We found none at In or H, or in a film.", "series": "Quadrupole couplings: single H atoms in oxygen vacancies in amorphous In–Ga oxide (In:Ga = 3:1)", "cell": {"name": "cell 7, site 156, from a later search", "atoms_with_no_defect": "In54 Ga18 O108", "side_Å": 13.26, "film's_density_g/cm³": 6.51}, "charge": "−1", "hydrogen_is": "H on metal", "metals_about_the_vacant_site_in_the_perfect_film": "In4", "atoms_within_4_Å_of_the_defect_or_described_below,_by_their_numbers_in_this_cell,_xyz_in_Å": "the vacant site: 1.06 0.18 -0.72; H 179: 0.00 0.00 0.00; In 20: 1.02 0.11 -2.45; In 19: -1.27 -1.17 -0.21; In 49: 2.84 -1.00 -0.01; In 50: 0.04 0.33 2.30; In 14: 2.40 2.13 -0.68; O 154: 0.17 2.12 1.13; O 163: -1.43 -1.13 1.88; O 165: 2.02 -0.32 1.75; O 126: -1.01 -0.65 -2.42; O 133: 1.47 -2.51 -0.52; O 86: 2.72 1.46 -2.88; O 73: -2.63 1.40 0.83; O 116: 4.17 0.78 -0.35; In 21: -1.41 2.86 -0.08; O 110: 3.61 -1.41 -2.02; O 160: 0.69 3.37 -1.36; O 131: 1.31 -1.66 -3.63; O 166: -3.33 -0.65 -0.70; O 138: -1.59 2.32 -2.04; O 82: -1.76 -2.97 -1.07; O 132: 0.30 1.52 -4.08; In 13: -2.73 0.62 -2.49; O 114: 2.94 2.74 1.37; In 4: 4.49 0.53 -2.43; In 1: 2.31 -3.15 -2.39", "about_this_form": ["In r²SCAN this form's highest filled level lies over the conduction edge or within 0.3 eV of it, so in a larger cell the band may take its electrons.", "Its H is bonded as at charge +1, and metals nearby trap the two further electrons. Except in Ga-rich films with no In, such forms nearly always lie over their site's form at +1 in HSE06, even with the Fermi level at the conduction edge."], "nuclei": [{"nucleus": "²H of atom 179", "is": "an H on metal", "neighbours_(and_how_many_O_each_metal_has)": "In at 1.74 Å (4 O), In at 2.32 Å (5 O); nearest O at 2.40 and 2.62 Å", "C_Q_MHz": {"r²SCAN": 0.051, "LAK": 0.053, "HSE06": 0.051}, "η": {"r²SCAN": 0.38, "LAK": 0.38, "HSE06": 0.37}}, {"nucleus": "¹⁷O of atom 163", "is": "the most changed O within 4 Å", "neighbours_(and_how_many_O_each_metal_has)": "In at 2.07 Å (6 O), In at 2.10 Å (4 O), In at 2.11 Å (5 O)", "from_the_defect_Å": 2.62, "in_the_perfect_film": "In at 2.03 Å (6 O), In at 2.09 Å (5 O), In at 2.16 Å (6 O)", "moved_from_there_Å": 0.42, "in_the_perfect_film_in_r²SCAN": {"C_Q_MHz": 6.3, "η": 0.3}, "C_Q_MHz": {"r²SCAN": 4.18, "LAK": 3.82, "HSE06": 4.47}, "η": {"r²SCAN": 0.63, "LAK": 0.71, "HSE06": 0.58}}, {"nucleus": "¹¹⁵In of atom 19", "is": "the nearest metal to an H on metal", "neighbours": "O at 2.06, 2.10, 2.18 and 2.29 Å; H at 1.74 Å; nearest metal In at 3.20 Å", "from_the_defect_Å": 1.74, "in_the_perfect_film": "O at 2.03, 2.10, 2.13, 2.40, 2.45 and 2.51 Å; nearest metal In at 3.29 Å", "moved_from_there_Å": 0.46, "in_the_perfect_film_in_r²SCAN": {"C_Q_MHz": -345, "η": 0.93}, "C_Q_MHz": {"r²SCAN": -415, "LAK": -413, "HSE06": -438}, "η": {"r²SCAN": 0.9, "LAK": 0.89, "HSE06": 0.88}}, {"nucleus": "¹¹⁵In of atom 20", "is": "a metal with a share of the trapped electrons", "neighbours": "O at 2.15, 2.17, 2.21 and 2.27 Å; nearest metal In at 3.02 Å", "from_the_defect_Å": 1.74, "in_the_perfect_film": "O at 2.06, 2.08, 2.11, 2.14 and 2.16 Å; nearest metal In at 3.24 Å", "moved_from_there_Å": 0.35, "s_electrons_gained_in_r²SCAN": 0.11, "in_the_perfect_film_in_r²SCAN": {"C_Q_MHz": 180, "η": 0.69}, "C_Q_MHz": {"r²SCAN": -223, "LAK": -228, "HSE06": -237}, "η": {"r²SCAN": 0.64, "LAK": 0.68, "HSE06": 0.69}}, {"nucleus": "¹¹⁵In of atom 14", "is": "a metal with a share of the trapped electrons", "neighbours": "O at 2.13, 2.20, 2.21, 2.25 and 2.33 Å; nearest metal In at 3.02 Å", "from_the_defect_Å": 2.36, "in_the_perfect_film": "O at 2.18, 2.19, 2.20, 2.23, 2.25, 2.35 and 2.58 Å; nearest metal In at 3.08 Å", "moved_from_there_Å": 0.22, "s_electrons_gained_in_r²SCAN": 0.09, "in_the_perfect_film_in_r²SCAN": {"C_Q_MHz": 122, "η": 0.29}, "C_Q_MHz": {"r²SCAN": 123, "LAK": 128, "HSE06": 134}, "η": {"r²SCAN": 0.53, "LAK": 0.66, "HSE06": 0.61}}], "other_atoms_within_4_Å": {"columns": "the atom (and its neighbours), its distance from the defect in Å, C_Q in MHz in the perfect film in r²SCAN, the same here in r²SCAN, LAK and HSE06, and η here in r²SCAN", "rows": ["In 49 (5 O, was 6 O) 2.24 142 162 154 165 0.75", "In 50 (5 O and 1 H, was 5 O) 2.32 186 -164 -161 -175 0.99", "O 154 (In3, was In4) 2.40 3.48 3.56 3.34 3.91 0.48", "O 165 (In3) 2.70 4.38 4.58 4.19 4.88 0.09", "O 126 (In4) 2.70 1.16 2.96 2.77 3.00 0.55", "O 133 (In3, was In4) 2.73 -1.64 -2.95 -2.71 -3.11 0.95", "O 86 (In4) 3.01 1.96 2.19 1.94 2.23 0.38", "O 73 (InGa2) 3.09 5.09 5.05 4.78 5.21 0.20", "O 116 (In4) 3.19 3.58 3.72 3.49 3.78 0.70", "In 21 (6 O) 3.19 -206 -225 -224 -238 0.56", "O 110 (In4) 3.27 2.60 2.60 2.37 2.69 0.42", "O 160 (In3Ga) 3.27 -3.21 -3.32 -3.24 -3.44 0.18", "O 131 (In4) 3.46 2.42 2.16 2.05 2.25 0.92", "O 166 (In3Ga) 3.47 2.47 -2.02 -1.87 -2.12 0.84", "O 138 (In2Ga) 3.47 5.16 5.24 4.88 5.51 0.11", "O 82 (In4) 3.62 2.86 2.71 2.56 2.81 0.29", "O 132 (In2Ga2) 3.70 -2.32 -2.54 -2.46 -2.60 0.17", "In 13 (6 O) 3.75 159 173 174 183 0.18", "O 114 (In4) 3.80 2.75 -2.54 -2.41 -2.68 0.90", "In 4 (5 O) 3.85 355 347 342 362 0.15", "In 1 (6 O) 3.93 -196 -135 -134 -142 0.34"]}, "run_times": ["r²SCAN ground state, with core levels and field gradients, in VASP, 2 runs (180 atoms): 654 to 767 s each on 16 vCPUs (AMD EPYC, Intel Xeon).", "LAK ground state, with core levels and field gradients, in VASP (180 atoms): 616 s on 16 vCPUs (AMD EPYC).", "HSE06 ground state, with core levels and field gradients, in VASP (180 atoms): 3,036 s on 16 vCPUs (AMD EPYC)."]}